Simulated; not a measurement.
{"formula": "SnIrSe3", "space_group": "P2_1/m", "property": "orbital make-up of the electronic states", "method": {"name": "r²SCAN+rVV10, with Löwdin's projections of the states", "program": "our DFT code", "known_error": "In our tests on 61 crystals, our DFT code and VASP agreed within 0.05 eV on a centre and 1 point on a share nine times in ten, but another choice of orbitals often changes a share by 10 to 60% of itself, and typically moves a centre by 0.1 eV, or by 0.3 for an early metal's d and 0.7 for a metal's p."}, "notes": ["Our DFT code projects the states on free atoms' orbitals, made orthogonal by Löwdin's method, and our own script averages over energy, so counts and shares are approximate.", "A shell's centre is the mean energy of the middle 80% of its filled states, over all its element's atoms, and its marks are the means around their 10% and 90% points. Its count includes its share of the bonds, so a formally empty shell has one too.", "Energies are from the Fermi level, and states are counted down to −12 eV, or −17 for Sn 5s, Sn 5p and Se 4p. A shell may have gaps between its marks, so its centre is a mean and needn't be a level. Weight in a distant band can pull a mark far out, and the centre too.", "Densities of states are of both spins, and are converged to about 5%, except beside narrow peaks and in dips. Those at the Fermi level are averaged over about 0.1 eV, so beside a steep edge they take in its tail.", "The rest of the states lies in shells that aren't named, such as most elements' outer s, or in no orbital, as between the atoms. Most metals' empty p shells aren't projected on, so their neighbours' counts and shares take in part of that weight.", "These states are calculated without spin–orbit coupling, which would split Ir 5d, Se 4p and Sn 5p."], "values": {"filled_shells": {"Sn 5s": {"electrons_per_atom": 1.6, "centre_eV": -6.46, "lower_mark_eV": -11.1, "upper_mark_eV": -1.2}, "Sn 5p": {"electrons_per_atom": 2.0, "centre_eV": null, "lower_mark_eV": null, "upper_mark_eV": -0.9}, "Ir 5d": {"electrons_per_atom": 7.7, "centre_eV": -2.74, "lower_mark_eV": -5.3, "upper_mark_eV": -0.9}, "Se 4p": {"electrons_per_atom": 4.3, "centre_eV": -3.6, "lower_mark_eV": -6.5, "upper_mark_eV": -1.0}}, "states_at_the_fermi_level_per_eV_per_atom": 0.34, "mean_states_per_eV_per_atom_in_ranges_from_the_fermi_level": {"−1.5 to 0 eV": 0.69, "−0.3 to 0 eV": 0.47, "0 to 0.3 eV": 0.22, "0 to 1.5 eV": 0.16}, "shares_at_the_fermi_level_percent": {"Se 4p": 48, "Ir 5d": 20, "Sn 5s": 13, "Sn 5p": 12, "the rest": 6}, "states_at_the_fermi_level_per_eV_per_atom_of_its_element": {"Sn 5s": 0.23, "Sn 5p": 0.21, "Ir 5d": 0.34, "Se 4p": 0.28}}, "structure": {"cell": {"a": 6.695, "b": 3.798, "c": 9.037, "beta": 91.64}, "sites": [["Sn", "2e", 0.0813, 0.25, 0.2005], ["Ir", "2e", 0.4202, 0.25, 0.8243], ["Se", "2e", 0.1152, 0.25, 0.6574], ["Se", "2e", 0.4455, 0.25, 0.3249], ["Se", "2e", 0.6993, 0.25, 0.0174]], "relaxed_in": "r²SCAN+rVV10", "starting_structure": "a calculated one from the Alexandria database"}, "ground_state": {"method": "r²SCAN+rVV10", "program": "our DFT code", "energy_above_hull_meV_per_atom": 101, "magnetic_order": "none"}, "notes_on_the_results": {"notes": ["Part of Sn 5p lies far down, among the s bands, which pull its lower mark down to −13.8 eV, and can pull its centre too, which comes out at −4.98 eV, so neither is given as a value.", "Within 1.5 eV of the Fermi level the density of states, per eV and atom and averaged over about 0.1 eV, is highest (1.23) at −1.20 eV. Within 1.5 eV of the Fermi level it is lowest (0.075) at +1.25 eV."]}, "run_times": {"this_property": ["Our DFT code, r²SCAN+rVV10 single point with density of states (10 atoms, 216 k-points, 1,360-point k-mesh for the density of states): 45 s on 16 vCPUs (Intel Xeon)."]}}